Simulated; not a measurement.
{"formula": "CsKRhCl6", "space_group": "P312", "property": "effective masses", "method": {"name": "r²SCAN+rVV10 without spin–orbit coupling or phonons, as the bare bands' conductivity masses, averaged over each edge's carriers at 300 K", "program": "The DFT code and BoltzTraP2 26.3.1"}, "notes": ["A carrier's mass is the harmonic mean over directions.", "The distance to the next band is the least at one k-point, among the states within 0.1 eV of the edge.", "The masses are averaged over magnetic domains.", "The moments are held in their order, which a real crystal may have lost at 300 K. Another order, even of nearly the same energy, can halve or double a heavy mass.", "Values are capped at 50 mₑ. A heavier mass is only rough, and the interpolation's noise can make it far too light.", "The remaining notes are on the crystal's structure and ground state.", "Without a U, the gap in r²SCAN+rVV10 of a compound with moments on an open d shell can be several times too narrow.", "r²SCAN+rVV10 can choose the wrong magnetic order, or give one to a crystal that really has none."], "caution": "Some of these results are doubtful; see the notes after them.", "structure": {"cell": {"a": 7.4, "c": 6.505}, "sites": [["Cs", "1a", 0, 0, 0], ["K", "1d", "1/3", "2/3", 0.5], ["Rh", "1f", "2/3", "1/3", 0.5], ["Cl", "6l", 0.4121, 0.0754, 0.7068]], "relaxed_in": "r²SCAN+rVV10", "starting_structure": "a calculated one from the Alexandria database"}, "values": {"electron_mass_mₑ": 26, "electron_masses_by_direction_mₑ": {"in the ab plane": 19, "along c": "over 50"}, "electron_density_of_states_mass_mₑ": 9.6, "effective_density_of_conduction_states_at_300_K_per_cm3": 7.5e+20, "distance_to_the_next_conduction_band_of_its_spin_eV": 1.84, "hole_mass_mₑ": 25, "hole_masses_by_direction_mₑ": {"in the ab plane": 30, "along c": 20}, "hole_density_of_states_mass_mₑ": 14, "effective_density_of_valence_states_at_300_K_per_cm3": 1.3e+21, "distance_to_the_next_valence_band_of_its_spin_eV": 0.01}, "ground_state": {"method": "r²SCAN+rVV10", "program": "dft", "energy_above_hull_meV_per_atom": 130, "magnetic_order": "antiferromagnetic"}, "notes_on_the_results": {"notes": ["Electrons: 19.2 mₑ in the ab plane and 82 along c, with a harmonic mean of 25.8. Their density-of-states mass, with all bands and valleys, is 9.60 mₑ. At the edge's own wavevector, the next band of its spin lies 1.95 eV higher. Among the states within 0.1 eV of the edge, that vertical distance falls to about 1.84 eV.", "The gap of these bands, 0.32 eV, is well under HSE06's, 1.59, so their edges may be other states than the real ones, or have other shapes.", "The magnetic cell is twice as large as the crystal's primitive cell. That folds the bands, so the next band can be the same one, brought from another wavevector.", "A check of the slopes at some points suggests that the interpolation makes the holes about 12% too heavy.", "The remaining notes are on the crystal's structure and ground state.", "The ground state leaves out spin–orbit coupling, which is strong on Rh, and can change or remove the moments, and with them the order and any gap."], "on_the_method": {"known_error": "We have no test on magnets or on bands as narrow as its electrons' and holes', whose masses depend strongly on the functional, and whose real carriers often hop as small polarons."}}, "run_times": {"this_property": ["r²SCAN+rVV10 single point with band energies, 4 runs (18 atoms, 192 k-points, spin-polarised): from 69 s (bands at 97 k-points) to 4.9 min (bands at 320 k-points) on 16 vCPUs (Intel Xeon), summing to 11 min.", "BoltzTraP2, band interpolation and Boltzmann transport (18 atoms, 14 bands, 94 irreducible k-points): 4 s on 4 vCPUs (Intel Xeon).", "Together these used 3.0 vCPU-hours."]}}